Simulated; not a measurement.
{"step": "SiF3I* → SiF3* + I*", "face": "C54-TiSi₂(111)", "about": "Part of a network of reactions for the thermal atomic layer deposition of TiSi2 on itself. The slab was cut from the crystal at rev-vdW-DF2's lattice (a = 4.805, b = 8.267, c = 8.541 Å), and is 6.9 Å thick, with its lowest 42% of atoms held and Si outermost. In rev-vdW-DF2 it had the lowest surface energy of 26 endings of 9 low-index faces that aren't polar, each in its smallest cell, at chemical potentials midway between those of the film's equilibria with its two neighbouring solids. In rev-vdW-DF2's tests of this slab with Cl, CO and an adatom, a finer k-mesh than the energies' moved an energy of adsorption by up to 0.01 eV (1.1%), a wider cell (where the site was the same) by 0.006 eV (0.5%), and more held layers by 0.04 eV (3.5%), where the percentages are of those energies' mean size. The film is taken to be this form of the crystal, though it may grow in another, or be amorphous.", "method": "Plane-wave PAW DFT in our DFT code. rev-vdW-DF2 made the structures and vibrations, from starts that learned potentials proposed, and r²SCAN+rVV10, optB88-vdW and RPBE are single points on those structures. optB88-vdW is close kin to rev-vdW-DF2, so their agreement shows little, and RPBE has no dispersion, so it binds large fragments too weakly. A star marks what is adsorbed. Each fragment is alone in its cell on a clean face, where a film that grows is crowded and rough. Energies are electronic, with no zero-point energy unless they say so. The slab is Ti24Si48, with its lowest 30 atoms held, in a cell of 1.36 nm² by 25 Å, with a dipole correction. Its k-mesh is 2×2 shifted for structures and 3×3 for energies, which are extrapolated from a Gaussian smearing of 0.2 eV. Each energy had a search for lower electronic states. rev-vdW-DF2's also tested for a magnet, and the other methods have spin only where it found one. Wavenumbers are with the slab held still, so by the reduced mass the stretch of a bond to one of its atoms is too low, by up to about half where that atom is much the lighter. Reactants and products are each at their lowest found, and apart, from runs that aren't among those timed here. For a metal complex that any cycle doses, a whole silane, H2, O2, O3 and N2O, that is only among the forms in which it lands from the gas. Free molecules and solids were relaxed in rev-vdW-DF2 too, in cells and meshes of their own, and each method has one cutoff for them and the slab. Atoms count as bonded within 1.22 times the sum of their covalent radii plus 0.1 Å, and hollows of different stacking aren't told apart.", "search": "The learned potential PET-MAD began 18 scans and 40 guesses with the bonds half made, and refined the lowest, which it also tried at 24 other places. Another learned potential climbed from 32 copies of the lowest tops. DFT tried 4 of the lowest paths, and a lower one may exist. Moves between sites and conformers are taken to be faster than the step. One calculator jumped between all these structures, which is the likely cause of any warning on its trajectory's energy.", "known_errors": ["Against 15 barriers of small molecules on Ru, Rh, Ir and NiAl, derived from measurements (three are those of functionals that match molecular beams, one of them RPBE), the mean absolute error was 0.41 eV (46% of the mean size) in rev-vdW-DF2, 0.50 (55%) in r²SCAN+rVV10, 0.35 (39%) in optB88-vdW and 0.16 (18%) in RPBE. On average rev-vdW-DF2 put the 7 from the gas 0.56 eV (77%) too low, the 5 splittings on the surface 0.29 eV (31%) too low and the 3 recombinations 0.28 eV (22%) too high. In rev-vdW-DF2, 29 differences between them of over 0.2 eV (0.87 on average) were 58% off, and 86% had the right sign. So rev-vdW-DF2 missed our pass mark (0.2 eV and 25%, with differences under 50% off and 85% right in sign). RPBE met it. Trends between faces are barely tested. No measured case had a halogen, a precursor or a large ligand, or was on Mo or a silicide.", "A random 162 steps were searched again on PET-MAD alone, about three times as hard and from another seed. In rev-vdW-DF2 its top was over 0.1 eV lower (about 14% of a typical barrier) in 24, and that much higher in 11. Only 10 of the lower ones were converged saddles that lead to the products, and those were at most 0.5 eV lower.", "As a test of the program alone, VASP made r²SCAN+rVV10 single points on the same structures for 1099 steps of smaller fragments without spin. Its barriers differed from our DFT code's by a mean 0.004 eV (0.6% of their mean size), and by at most 0.03."], "outcome": "The top is a saddle that was converged on DFT's forces, with a negative curvature along its mode. DFT relaxations from its two sides gave the structures before and after it. Those could stop at 0.05 eV/Å, so either may be a shelf and no true minimum.", "top_above_the_reactants_eV": {"rev-vdW-DF2": 0.24, "r²SCAN+rVV10": 0.33, "optB88-vdW": 0.31, "RPBE": 0.47, "range": "0.23 eV, 68% of their mean size (0.09 eV without RPBE)"}, "top_above_the_free_molecule_eV": {"rev-vdW-DF2": -0.08, "r²SCAN+rVV10": -0.01, "optB88-vdW": -0.11, "RPBE": 0.63, "range": "0.74 eV, 357% of their mean size (0.10 eV without RPBE)", "signs": "differ, but only by RPBE's"}, "reaction_energy_eV": {"rev-vdW-DF2": -0.95, "r²SCAN+rVV10": -0.89, "optB88-vdW": -0.88, "RPBE": -0.59, "range": "0.36 eV, 44% of their mean size (0.07 eV without RPBE)", "signs": "agree"}, "rates": {"about": "By transition-state theory, at kT/h over the highest in free energy of the top and the two sides, with no tunnelling, diffusion or count of equivalent paths. Where two fragments meet, a constant is per site, and is to be multiplied by both coverages. The adsorbate's atoms vibrate harmonically on a rigid slab, with imaginary modes and those under 50 cm⁻¹ raised to that, which understates the entropy of what is loosely bound.", "°C": [200, 300, 400], "forward": {"rev-vdW-DF2_zero_point_change_to_the_top_eV": -0.02, "rev-vdW-DF2_prefactor_over_the_top_at_300_°C_per_s": "2.1e+12", "log10_rate_constant_per_s": {"rev-vdW-DF2": [10.0, 10.4, 10.7], "r²SCAN+rVV10": [9.0, 9.6, 10.0], "optB88-vdW": [9.3, 9.8, 10.2], "RPBE": [7.5, 8.4, 9.0], "range": [2.5, 2.0, 1.7], "range_without_RPBE": [1.0, 0.8, 0.7]}}, "backward": {"rev-vdW-DF2_zero_point_change_to_the_top_eV": 0.0, "rev-vdW-DF2_prefactor_over_the_top_at_300_°C_per_s": "1.8e+12", "log10_rate_constant_per_s": {"rev-vdW-DF2": [-0.5, 1.7, 3.3], "r²SCAN+rVV10": [-0.8, 1.5, 3.1], "optB88-vdW": [-0.4, 1.8, 3.4], "RPBE": [0.9, 2.9, 4.3], "range": [1.7, 1.4, 1.2], "range_without_RPBE": [0.4, 0.3, 0.3]}}, "from_the_gas": {"about": "Of an ideal gas that is trapped at every collision, and then either leaves or takes this step, on 15 sites a nm².", "collisions_per_site_and_s_at_10_Pa": [5500.0, 5000.0, 4600.0], "log10_chance_per_collision": {"rev-vdW-DF2": [-3.5, -3.4, -3.3], "r²SCAN+rVV10": [-4.1, -4.0, -3.8], "optB88-vdW": [-3.1, -3.1, -3.1], "RPBE": [-11.0, -9.6, -8.6], "range": [7.9, 6.5, 5.5], "range_without_RPBE": [1.0, 0.9, 0.7]}}}, "in_rev-vdW-DF2": {"apart": {"SiF3I*": "no bond to the slab", "SiF3*": "Si to 1 Si and 1 Ti", "I*": "I to 1 Si and 1 Ti"}, "along_the_path": {"before": {"eV_against_the_top_on_the_structures_mesh": -0.22, "parting_Si2–I5_Å": 2.41, "bonded": "no bond to the slab"}, "top": {"eV_against_the_top_on_the_structures_mesh": 0.0, "parting_Si2–I5_Å": 2.61, "bonded": "Si to 1 Si; I to 1 Ti"}, "after": {"eV_against_the_top_on_the_structures_mesh": -0.86, "parting_Si2–I5_Å": 4.01, "bonded": "Si to 1 Si; I to 1 Si and 1 Ti"}}, "at_the_top": {"bonds_to_the_slab_Å": {"Si2–Si(s)": [2.92], "I5–Ti(s)": [2.96]}, "own_bonds_Å": {"F1–Si2": 1.6, "Si2–F3": 1.6, "Si2–F4": 1.6, "Si2–I5": 2.61}, "bader_charge_e": -0.2, "bader_charges_e": {"F1": -0.85, "Si2": 2.66, "F3": -0.86, "F4": -0.84, "I5": -0.31}, "work_function_eV": {"clean": 4.68, "with_it": 5.0}, "d_band_centre_of_the_bonded_atoms_when_clean_eV": 1.13, "largest_move_of_a_slab_atom_Å": 0.12, "wavenumbers_cm-1": "75i 17 29 44 57 80 115 142 164 246 320 399 762 868 913", "structure_Å": "F1 0.00 0.00 2.91; Si2 0.68 -1.44 2.87; F3 2.24 -1.37 2.56; F4 0.64 -1.90 4.41; I5 -0.72 -3.49 2.07; Si(s) 0.36 -1.14 -0.02; Ti(s) -0.87 -3.35 -0.88"}}, "notes": ["SiF3I* is taken as it lands from the gas, with no full bond from its Si to the slab. A form with one may be much lower, and may be the one in which it lands on another face.", "In RPBE the reactant lies above the free molecule at this structure, so that method's rates here mean little."], "run_times": ["a search for a fragment's poses with the learned potential PET-MAD (77 atoms): 398 s on 16 vCPUs (AMD EPYC).", "a search for a step's saddles with the learned potential PET-MAD (77 atoms): 733 s on 16 vCPUs (AMD EPYC).", "rev-vdW-DF2 search for a saddle and its ends in our DFT code, with the learned potential PET-MAD choosing the steps, 2 runs (77 atoms): 605 to 962 s each on 16 vCPUs (AMD EPYC, Intel Xeon).", "rev-vdW-DF2 relaxation of a slab in our DFT code (72 atoms): 25 s on 16 vCPUs (AMD EPYC).", "rev-vdW-DF2 single point on a slab in our DFT code, with a search for lower electronic states, 3 runs (72 to 77 atoms): 14 to 417 s each on 16 vCPUs (AMD EPYC, Intel Xeon).", "r²SCAN+rVV10 single point on a slab in our DFT code, with a search for lower electronic states, 2 runs (72 to 77 atoms): 85 to 415 s each on 16 vCPUs (AMD EPYC, Intel Xeon).", "optB88-vdW single point on a slab in our DFT code, with a search for lower electronic states, 2 runs (72 to 77 atoms): 27 to 41 s each on 16 vCPUs (AMD EPYC).", "RPBE single point on a slab in our DFT code, with a search for lower electronic states, 2 runs (72 to 77 atoms): 19 to 44 s each on 16 vCPUs (AMD EPYC).", "searches for saddles and their ends with a learned potential, and not DFT (77 atoms): 7 s on one shared H100.", "rev-vdW-DF2 force constants of an adsorbate by finite differences in our DFT code (77 atoms): 410 s on 16 vCPUs (AMD EPYC)."]}